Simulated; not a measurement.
{"formula": "TaMo3", "space_group": "Imma", "property": "relaxed structure and formation energy", "method": {"name": "r²SCAN", "program": "dft", "known_error": "On alloys and other crystals with few anions or none in our tests, it missed measured formation enthalpies by 0.05 eV per atom and volumes by 1.5% on average. Its competing phases and elements may have used any of our builds. Put on one zero, their energies agreed within 0.13 meV per atom in nine of ten, but about one magnetic run in fifty ended in another state."}, "notes": ["A learned potential took the relaxation's first steps, and DFT finished it. No distortion of lower symmetry was looked for, except any that an order of spins or orbitals brings, so the crystal may be unstable against one.", "The values with spin–orbit coupling rest on a further run, with no atom moved. All the others leave it out.", "The hull is built from a list of measured and predicted phases of these elements, in the same method. Most of those were relaxed by a learned potential and then loosely by DFT, which in a few left the potential's cell as it was.", "In our tests the cohesive energies of 22 transition metals missed by 0.4 eV per atom on average, and a compound carries its elements' errors in proportion.", "The states at the Fermi level are averaged over about 0.1 eV.", "A label such as Mo1 counts that element's sites, in the structure's order.", "The formation energy is relative to bcc Ta and bcc Mo."], "structure": {"cell": {"a": 3.18, "b": 4.5, "c": 18.056}, "sites": [["Ta", "4e", 0, 0.25, 0.0626], ["Mo", "4e", 0, 0.25, 0.3093], ["Mo", "4e", 0, 0.25, 0.5658], ["Mo", "4e", 0, 0.25, 0.8126]], "relaxed_in": "r²SCAN", "before_relaxation": {"source": "a calculated one from the Alexandria database", "space_group": "Imma", "cell": {"a": 3.196, "b": 4.528, "c": 18.106}, "sites": [["Ta", "4e", 0, 0.25, 0.0626], ["Mo", "4e", 0, 0.25, 0.3094], ["Mo", "4e", 0, 0.25, 0.5656], ["Mo", "4e", 0, 0.25, 0.8129]]}}, "values": {"formation_energy_eV_per_atom": -0.139, "energy_above_hull_meV_per_atom": 1, "cohesive_energy_eV_per_atom": 6.35, "band_gap_eV": 0.0, "states_at_fermi_level_per_eV_per_atom": 0.4, "unenhanced_sommerfeld_coefficient_mJ_per_K2_per_mol_of_atoms": 0.94, "density_g_per_cm3": 12.05, "volume_Å3_per_atom": 16.15, "magnetic_order": "none", "formation_energy_with_spin_orbit_eV_per_atom": -0.142, "band_gap_with_spin_orbit_eV": 0.0, "states_at_fermi_level_with_spin_orbit_per_eV_per_atom": 0.4, "dimensions_of_bonding": 3, "is_polar": false, "nearest_neighbours_Å": {"Mo–Mo": 2.67, "Ta–Mo": 2.76}, "neighbours": {"Ta": "10 Mo (4 at 2.76, 4 at 2.81 and 2 at 3.18 Å) and 4 Ta (2 at 3.18 and 2 at 3.19 Å)", "Mo1": "12 Mo (6 at 2.67 to 2.76 and 6 at 3.15 to 3.19 Å) and 2 Ta at 2.81 Å", "Mo2": "8 Mo (2 at 2.71 and 6 at 3.18 to 3.27 Å) and 6 Ta (4 at 2.76 and 2 at 2.81 Å)", "Mo3": "12 Mo (8 at 2.71 to 2.76 and 4 at 3.15 to 3.18 Å) and 2 Ta at 3.18 Å"}, "lowest_mixture_of_other_formulas": [{"formula": "TaMo4", "space_group": "I4/mmm", "share_of_atoms": 0.625, "formation_energy_eV_per_atom": -0.115, "structure_is_from": "Alexandria"}, {"formula": "TaMo2", "space_group": "I4/mmm", "share_of_atoms": 0.375, "formation_energy_eV_per_atom": -0.182, "structure_is_from": "OQMD"}], "energy_above_that_mixture_meV_per_atom": 1}, "notes_on_the_results": {"notes": ["Another structure of this formula, one built by analogy with a form of TaW₃, in space group Fm-3m, lies 18 meV per atom above the crystal.", "The relaxed crystal is itself among the listed phases, one from Alexandria.", "No lower state came from starting with parallel spins."]}, "run_times": {"relaxation_and_ground_state": ["The learned potential PET-MAD, first guess at the structure, which DFT may not use (8 atoms): 14 s on 4 vCPUs (AMD EPYC).", "r²SCAN single point, 5 runs (8 atoms): from 12 s (336 k-points, light settings) to 24 s (640 k-points) on 4 vCPUs (Intel Xeon), summing to 91 s.", "r²SCAN relaxation, 2 runs (8 atoms, 6 steps): 6 s (336 k-points) and 10 s (640 k-points) on 16 vCPUs (AMD EPYC).", "r²SCAN single point with band energies (8 atoms, 400 k-points, bands at 297 k-points): 10 s on 16 vCPUs (AMD EPYC).", "r²SCAN single point with density of states (8 atoms, 200 k-points, 1,600-point k-mesh for the density of states): 12 s on 16 vCPUs (AMD EPYC).", "r²SCAN+SOC single point with density of states (8 atoms, 200 k-points, 1,600-point k-mesh for the density of states): 29 s on 16 vCPUs (Intel Xeon).", "Together these used 25 vCPU-minutes."]}}